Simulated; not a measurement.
{"property": "adsorption energy", "adsorbate": "GaEt3", "adsorbate_name": "triethylgallium", "adsorbate_formula": "C6H15Ga", "surface": "bare θ-TaN(0001), ending in Ta", "definition": "The energy of the slab with one adsorbate, less those of the relaxed clean slab and the free adsorbate, so that a negative one means binding. It has no zero-point, thermal or spin–orbit term.", "method": "Plane-wave PAW DFT, with a dipole correction and Gaussian smearing of 0.2 eV, extrapolated to none. r²SCAN+rVV10 relaxed the slabs at a cutoff of 570 eV with a shifted 2×2 mesh, and their energies are single points with a shifted 3×3 mesh. rev-vdW-DF2 and vdW-DF2 each relaxed the lowest structure and its references again, with no search of its own (so a looser form may be lower in it) and with the slab scaled to its own lattice, at 510 eV (570 for vdW-DF2). The free adsorbate is in a box, at Γ with 0.01 eV of smearing, relaxed from a conformer that the learned potential OrbMol chose. The DFT code's cutoffs are the middle of a smooth edge, and its single points have its search for lower electronic states. The slab's runs have no spin.", "slab": "The slab was cut from the bulk crystal, with 7 atomic layers, and Ta outermost on both sides. The lowest 3 are held at the bulk's places. Its cell has 48 Ta and 36 N, and one adsorbate on one side, which is 1.12 per nm².", "search": "The learned potential PET-MAD with D3 and another learned potential proposed poses from 240 starts and 48 further moves. DFT took a few steps in 13 trials, and went on to relax 7. The search was for the whole molecule, and didn't look for its reactions, whose products may lie much lower. Starts were put in contact, so a barrier may lie between the gas and a structure here.", "known_errors": "Against 5 measured energies of small molecules on RuO₂, IrO₂ and TiN, r²SCAN+rVV10 failed our check. It missed them by 0.47 eV on average (41% of their mean), mostly binding too strongly. The other methods' errors in the energies were 31% in rev-vdW-DF2, 17% in vdW-DF2 and 36% in RPBE. None of those adsorbates had Ga. Against the RPA on its own structures, on Cu, Ru, Mo and TiN, r²SCAN+rVV10 bound molecules more strongly by 0.42 eV on average (44%, in 38 cases), and atoms and radicals by 0.45 eV (12%, in 17). rev-vdW-DF2 did so by 21% and 13%. In 70 random cases, two searches that were at least as thorough as this one differed by over 0.05 eV in five (by up to 1.2 eV, or about 50%), and in a sixth only one of them found a minimum with the molecule whole. So a lower structure is missed in a few per cent or more. In 25 cases, 1.3 to 2 times the area moved the energy by 0.02 eV on average (1%), and 0.19 at most. On ten metallic faces two more held layers moved CO's and O's energies by 0.06 eV on average (2%), and by 0.13 at most.", "notes": ["θ-TaN has the structure of WC, and isn't the usual hexagonal phase, ε. Barrier films are mostly cubic or amorphous.", "The energies here count from a higher, metastable form."], "adsorption_energy_eV": {"r²SCAN+rVV10": -3.02, "rev-vdW-DF2": -2.56, "vdW-DF2": null}, "why_null": {"vdW-DF2": "It didn't keep this form in that functional. It is split into C4H10Ga (bonded to the surface's Ta) and C2H5 (bonded to the surface's Ta). Within the adsorbate 1 Ga–C bond opened."}, "agreement": "The 2 functionals agree on the sign. They span 0.46 eV, or 15% of r²SCAN+rVV10's value.", "lower_product_from_another_start": {"about": "So in r²SCAN+rVV10 the whole adsorbate is at best metastable. The barrier to this wasn't calculated and may be high, and other products may lie lower.", "binding": "It is split into C4H10Ga (bonded to the surface's Ta), C2H4 (bonded to the surface's Ta) and H (bonded to the surface's Ta). Within the adsorbate 1 Ga–C and 1 C–H bonds opened.", "energy_from_the_same_zero_eV": {"r²SCAN+rVV10": -5.86, "rev-vdW-DF2": -5.17, "vdW-DF2": -3.81}}, "log10_of_the_desorption_rate_per_s": {"about": "Only an estimate, which takes the binding energy for the barrier. Its prefactor of 1e16 per second is assumed, and could be off by two or three powers of ten. Each 0.1 eV of error in the energy is about another, and r²SCAN+rVV10 mostly binds too strongly, so the true rate is probably higher, and may lie outside the range. A reaction may come first.", "150 °C": {"r²SCAN+rVV10": -20, "range_over_the_functionals": [-20, -14]}, "300 °C": {"r²SCAN+rVV10": -11, "range_over_the_functionals": [-11, -7]}}, "in_r²SCAN+rVV10": {"geometry": {"about": "A bond here is a distance within 0.4 Å of the sum of two covalent radii, or 0.3 Å with H.", "binding": "Its Ga is bonded to 3 Ta of the surface; 2 of its C are each bonded to 1 Ta of the surface; 2 of its H are each bonded to 1 Ta of the surface.", "bonds_to_the_surface": {"adsorbate Ga (which had bonds to 3 C) to surface Ta (which had 3 N among its neighbours)": {"ang": [2.72, 2.75, 2.76], "bond_index_ICOBI": [0.32, 0.3, 0.42]}, "adsorbate C (which had bonds to 1 C, 2 H and 1 Ga) to surface Ta (which had 3 N among its neighbours)": {"ang": [2.35, 2.41], "bond_index_ICOBI": [0.44, 0.38]}, "adsorbate H (which had bonds to 1 C) to surface Ta (which had 3 N among its neighbours)": {"ang": [2.0, 2.01], "bond_index_ICOBI": [0.13, 0.13]}}, "height_of_its_lowest_Ga_over_the_outermost_Ta_ang": 2.18, "its_most_changed_bonds_free_and_adsorbed_ang": {"Ga–C": [[1.971, 2.211], [1.971, 2.163], [1.971, 1.985]], "C–H": [[1.096, 1.194], [1.096, 1.189], [1.092, 1.097], [1.096, 1.092]]}, "angles_free_and_adsorbed_deg": {"at its bonded Ga": [[119.9, 120.0, 120.0], [98.3, 104.6, 105.5]]}, "largest_move_in_the_slab_but_for_H_ang": {"Ta": 0.11}, "shortest_distance_to_its_periodic_images_ang": 3.79}, "parts_of_the_energy_eV": {"straining_the_slab": 0.25, "straining_the_adsorbate": 2.08, "between_its_periodic_images_without_the_slab": -0.02, "joining_the_two_in_those_shapes": -5.33}, "rVV10's_term_within_the_whole_eV": -0.83, "bader_charges_e": {"net_on_the_adsorbate's_atoms": -0.91, "at_its_closest_bonds_before_and_after": {"adsorbate Ga (which had bonds to 3 C)": [1.26, 0.54], "adsorbate C (which had bonds to 1 C, 2 H and 1 Ga)": [-0.36, -0.47], "adsorbate H (which had bonds to 1 C)": [-0.02, -0.13], "surface Ta (which had 3 N among its neighbours)": [0.79, 1.0]}}, "dipole_of_the_free_adsorbate_debye": 0.01, "work_function_clean_and_covered_eV": [5.23, 4.06], "d_band_centre_of_the_clean_site_from_the_fermi_level_eV": {"Ta": 1.42}, "other_relaxed_structures": [{"binding": "Its Ga is bonded to 3 Ta of the surface; 3 of its H are each bonded to 1 Ta of the surface; 3 of its C are each bonded to 1 Ta of the surface.", "closest_bonds": ["adsorbate Ga (which had bonds to 3 C) to surface Ta (which had 3 N among its neighbours), 2.73 Å", "adsorbate Ga (which had bonds to 3 C) to surface Ta (which had 3 N among its neighbours), 2.73 Å"], "energy_from_the_same_zero_eV": -3.0}, {"binding": "Its Ga is bonded to 3 Ta of the surface; 2 of its C are each bonded to 1 Ta of the surface; 1 of its H is bonded to 2 Ta of the surface; 1 of its H is bonded to 3 Ta of the surface.", "closest_bonds": ["adsorbate Ga (which had bonds to 3 C) to surface Ta (which had 3 N among its neighbours), 2.69 Å", "adsorbate C (which had bonds to 1 C, 2 H and 1 Ga) to surface Ta (which had 3 N among its neighbours), 2.27 Å"], "energy_from_the_same_zero_eV": -2.97}], "structure": {"about": "In Å, from the slab's nearest atom, with z along the outward normal.", "cell_ang": [[10.15, 0.0, 0.0], [-5.075, 8.79, 0.0], [0.0, 0.0, 30.0]], "adsorbate": ["Ga 0.81 1.53 2.10", "C 0.97 3.90 3.87", "C 0.45 2.47 3.81", "H 0.85 4.33 4.87", "H 2.03 3.97 3.61", "H 0.44 4.54 3.16", "H -0.63 2.45 3.96", "H 0.90 1.86 4.60", "C 3.25 0.03 3.18", "C 2.99 1.26 2.32", "H 3.05 -0.90 2.65", "H 4.30 -0.02 3.50", "H 2.64 0.06 4.08", "H 3.14 2.17 2.92", "H 3.89 1.37 1.55", "C -1.21 -0.31 3.35", "C -0.05 -0.44 2.37", "H -0.85 0.01 4.33", "H -1.95 0.41 3.00", "H -1.72 -1.27 3.48", "H -0.47 -1.18 1.54", "H 0.76 -1.02 2.81"], "nearest_atoms_of_the_slab": ["Ta 0.00 0.00 0.00", "Ta 2.60 1.48 0.01", "Ta 0.03 -2.94 -0.09", "Ta 5.14 0.01 -0.10", "Ta 5.12 3.00 -0.10", "Ta -2.55 -1.43 -0.11", "Ta 0.02 2.97 -0.12", "Ta 2.60 -1.49 -0.11", "Ta -2.52 1.50 -0.10", "N 0.88 -1.45 -1.55", "N 3.42 0.02 -1.55", "N 3.41 2.96 -1.55", "N -1.66 0.03 -1.55", "Ta 0.03 5.88 -0.10", "N 0.88 1.48 -1.52", "N 5.96 1.49 -1.56", "Ta 2.56 4.44 -0.10", "N -1.67 -2.91 -1.56"]}}, "as_the_other_functionals_relaxed_it": {"rev-vdW-DF2": {"lattice_longer_by_percent": 0.3, "bond_from_its_Ga_to_Ta_ang": 2.74}}, "orbital_levels_from_the_vacuum_eV": {"about": "An empty level within 1.2 eV of the vacuum is left out.", "r²SCAN+rVV10": {"free_adsorbate": {"highest_filled": -5.84}}}, "runs_below": "They are those on the slab with its adsorbate, and any that ran out of memory. The references' had like inputs, and are left out with their warnings. The first steps were stopped after six on purpose, which the DFT code can call a failure.", "run_times": ["relaxations with a learned potential, and not DFT (106 atoms): 47 s on one shared H100.", "search for poses with the learned potential PET-MAD-S 1.6.0 and D3 (106 atoms): 1,032 s on 16 vCPUs (AMD EPYC).", "r²SCAN+rVV10 first steps from several poses in the DFT code, 4 runs (106 atoms): 2,027 to 3,769 s each on 8 vCPUs (Intel Xeon).", "r²SCAN+rVV10 relaxation, 7 runs (106 atoms): 123 to 1,046 s each on 8 vCPUs (AMD EPYC, Intel Xeon).", "run in the DFT code that needed more memory, 2 runs: 667 to 762 s each on 8 vCPUs (AMD EPYC).", "r²SCAN+rVV10 single point (106 atoms): 572 s on 16 vCPUs (AMD EPYC).", "r²SCAN+rVV10 single point, 3 runs (106 atoms): 581 to 1,114 s each on 8 vCPUs (AMD EPYC).", "rev-vdW-DF2 relaxation, 2 runs (106 atoms): 463 to 748 s each on 8 vCPUs (AMD EPYC, Intel Xeon).", "rev-vdW-DF2 single point, 2 runs (106 atoms): 193 to 252 s each on 8 vCPUs (Intel Xeon).", "vdW-DF2 relaxation, 3 runs (106 atoms): 1,612 to 6,174 s each on 8 vCPUs (Intel Xeon).", "vdW-DF2 single point, 2 runs (106 atoms): 285 to 577 s each on 8 vCPUs (Intel Xeon)."]}